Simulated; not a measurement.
{"formula": "KNaGeO3", "space_group": "Pna2_1", "property": "electronic permittivity and Born charges", "method": {"name": "HSE06 perturbation theory, with the ions held, on the structure from r²SCAN", "program": "dft", "known_error": "In our tests of HSE06 on 19 crystals without moments, the electronic permittivity was typically 2% from the measured one, and at worst 35% too low."}, "notes": ["The indices and the reflectance, at normal incidence, hold well below the gap and above the vibrations, and the polarisability is by Clausius and Mossotti's relation. A single permittivity is a mean over directions, and the single index and the reflectance follow from the mean electronic permittivity. The principal indices are listed lowest first, and the birefringence is their spread.", "Tensors have x along a and y in the plane of a and b, and a Born tensor is that of the atom at its site's listed position, with a row for each direction of the field. An element's sites are numbered in the structure's order.", "The structure's stability wasn't tested in HSE06.", "The remaining notes are on the crystal's structure and ground state.", "The gap in r²SCAN is typically 20 to 30% too narrow, by our tests."], "structure": {"cell": {"a": 6.89, "b": 10.643, "c": 4.765}, "sites": [["K", "4a", 0.1153, 0.2351, 0], ["Na", "4a", 0.1221, 0.9175, 0.0165], ["Ge", "4a", 0.1296, 0.5501, 0.9772], ["O", "4a", 0.0839, 0.531, 0.6031], ["O", "4a", 0.1341, 0.7078, 0.0444], ["O", "4a", 0.1633, 0.9614, 0.5352]], "relaxed_in": "r²SCAN", "starting_structure": "a calculated one from the Materials Project"}, "values": {"electronic_permittivity": 2.61, "refractive_index": 1.61, "principal_refractive_indices": [1.607, 1.618, 1.619], "birefringence": 0.012, "reflectance_below_the_gap": 0.055, "electronic_polarisability_Å3_per_formula_unit": 7.28, "electronic_permittivity_tensor": [[2.58, 0, 0], [0, 2.62, 0], [0, 0, 2.62]], "born_charges_e": [{"site": "K", "mean": 1.19, "tensor": [[1.17, -0.05, -0.01], [-0.12, 1.23, 0.01], [-0.01, 0.02, 1.16]]}, {"site": "Na", "mean": 1.08, "tensor": [[1.13, 0.03, 0.01], [0.01, 1.06, -0.02], [0.03, 0.01, 1.04]]}, {"site": "Ge", "mean": 2.93, "tensor": [[2.79, 0.11, 0.32], [0.04, 2.79, 0.17], [-0.23, -0.11, 3.21]]}, {"site": "O1", "mean": -1.86, "tensor": [[-1.76, -0.36, -0.49], [-0.3, -1.36, -0.24], [-0.61, -0.35, -2.45]]}, {"site": "O2", "mean": -1.66, "tensor": [[-1.37, -0.11, -0.05], [0.02, -2.09, -0.14], [0.03, -0.12, -1.52]]}, {"site": "O3", "mean": -1.68, "tensor": [[-1.97, -0.36, 0.12], [-0.28, -1.63, 0.01], [0.07, 0.06, -1.43]]}]}, "ground_state": {"method": "r²SCAN", "program": "dft", "energy_above_hull_meV_per_atom": 0, "magnetic_order": "none"}, "run_times": {"this_property": ["HSE06 single point (24 atoms, 8 k-points): 23 s on 16 vCPUs (Intel Xeon).", "HSE06 DFPT permittivity and Born charges with their ground state (24 atoms, 8 k-points, further k-points of its own for the field's response): 2.7 min on 16 vCPUs (Intel Xeon).", "Together these used 50 vCPU-minutes."]}}